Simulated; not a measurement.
{"formula": "CoNi8", "space_group": "I4/mmm", "property": "magnetic moments under pressure", "method": {"name": "r²SCAN, from cells of slightly less and more volume with the shape and atoms relaxed, at 0 K", "program": "dft", "known_error": "In our tests of r²SCAN on three strongly magnetic metals, the net moment's fall with pressure was within 12% of the measured one in two of them, but three times too small in YFe₂, and in 29 crystals whose d ln m/d ln V was 1 or more, another meta-GGA found no magnetic order in half, and typically differed by a factor of two in the rest."}, "notes": ["The remaining notes are on the crystal's structure and ground state.", "r²SCAN can give a metal moments that are too large, or that the real one lacks, and can choose the wrong order."], "structure": {"cell": {"a": 7.366, "c": 3.49}, "sites": [["Co", "2a", 0, 0, 0], ["Ni", "8h", 0.3349, 0.3349, 0], ["Ni", "8i", 0.3323, 0, 0]], "relaxed_in": "r²SCAN", "starting_structure": "a calculated one from the Alexandria database"}, "values": {"log_moment_slope_with_log_volume": 0.44, "hydrostatic_bulk_modulus_GPa": 224}, "ground_state": {"method": "r²SCAN", "program": "dft", "energy_above_hull_meV_per_atom": 0, "magnetic_order": "ferromagnetic"}, "notes_on_the_results": {"notes": ["With 2% less and more volume (steps of 0.02 in ln V), and the shape and atoms relaxed, in the same magnetic order, the pressure changes by +4.70 and −4.25 GPa, which is a bulk modulus of 224 GPa. Each 1% of volume changes a by 0.32% and c by 0.35%.", "The integral of the spin density's size, which is 1.04 μB per atom, changes by −0.85% when squeezed and by +0.91% when stretched, so d ln m/d ln V is 0.44. The net moment changes by −0.035 and +0.040 μB per formula unit."]}, "run_times": {"this_property": ["r²SCAN relaxation in a fixed cell, 7 runs (9 atoms, 1,029 k-points, spin-polarised): from 12 s (1 step) to 28 s (3 steps) on 16 vCPUs (AMD EPYC), summing to 2.2 min."]}}